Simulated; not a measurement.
{"formula": "AgReCl4", "space_group": "P-1", "property": "effective masses", "method": {"name": "r²SCAN+rVV10 without spin–orbit coupling or phonons, as the bare bands' conductivity masses, averaged over each edge's carriers at 300 K", "program": "The DFT code and BoltzTraP2 26.3.1"}, "notes": ["A carrier's mass is the harmonic mean over directions.", "The distance to the next band is the least at one k-point, among the states within 0.1 eV of the edge.", "Spin–orbit coupling on its heavy atoms can change the masses markedly.", "The moments are held in their order, which a real crystal may have lost at 300 K. Another order, even of nearly the same energy, can halve or double a heavy mass.", "Coordinates of k are in the reciprocal axes of the conventional cell.", "The remaining notes are on the crystal's structure and ground state.", "Without a U, the gap in r²SCAN+rVV10 of a compound with moments on an open d shell can be several times too narrow.", "The magnetic orders were compared without spin–orbit coupling, which is strong on Re, and can change which is lowest.", "r²SCAN+rVV10 can choose the wrong magnetic order, or give one to a crystal that really has none."], "caution": "Some of these results are doubtful; see the notes after them.", "values": {"electron_mass_mₑ": 4.2, "electron_masses_by_direction_mₑ": {"at 14° from the normal to the ac plane": 2.5, "at 14° from the normal to the ab plane": 4.6, "at 13° from a": 12}, "electron_mass_within_layers_mₑ": 4.1, "electron_density_of_states_mass_mₑ": 6.2, "effective_density_of_conduction_states_at_300_K_per_cm3": 3.8e+20, "conduction_bottom_at": "near k = (0.29, 0.62, 0.07)", "distance_to_the_next_conduction_band_of_its_spin_eV": 0.95, "hole_mass_mₑ": 3.1, "hole_masses_by_direction_mₑ": {"at 8° from b": 1.8, "at 21° from [1−11]": 4.2, "at 20° from [10−1]": 6.4}, "hole_mass_within_layers_mₑ": 2.7, "hole_density_of_states_mass_mₑ": 3.8, "effective_density_of_valence_states_at_300_K_per_cm3": 1.8e+20, "valence_top_at": "zone-boundary point k = (0.5, 0.5, 0.5)", "distance_to_the_next_valence_band_of_its_spin_eV": 0.46}, "structure": {"cell": {"a": 6.961, "b": 7.783, "c": 6.545, "alpha": 65, "beta": 76.05, "gamma": 61.81}, "sites": [["Ag", "2i", 0.218, 0.0246, 0.6325], ["Re", "2i", 0.3365, 0.5113, 0.4914], ["Cl", "2i", 0.2005, 0.8072, 0.174], ["Cl", "2i", 0.1034, 0.7197, 0.7011], ["Cl", "2i", 0.4022, 0.3126, 0.2763], ["Cl", "2i", 0.314, 0.2297, 0.8034]], "relaxed_in": "r²SCAN+rVV10", "starting_structure": "a calculated one from the Alexandria database"}, "ground_state": {"method": "r²SCAN+rVV10", "program": "dft", "energy_above_hull_meV_per_atom": 38, "magnetic_order": "antiferromagnetic"}, "notes_on_the_results": {"notes": ["The gap of these bands, 1.29 eV, is well under HSE06's, 2.40, so their edges may be other states than the real ones, or have other shapes.", "The remaining notes are on the crystal's structure and ground state.", "The crystal's relaxation moved far from the starting structure."], "on_the_method": {"known_error": "We have no test on magnets or on bands as narrow as its electrons' and holes', whose masses depend strongly on the functional, and whose real carriers often hop as small polarons."}}, "run_times": {"this_property": ["r²SCAN+rVV10 single point with band energies, 6 runs (12 atoms, 150 k-points, spin-polarised): from 13 s (bands at 1 k-point) to 89 s (bands at 132 k-points) on 16 vCPUs, summing to 4.0 min.", "BoltzTraP2, band interpolation and Boltzmann transport (12 atoms, 4 bands, 487 irreducible k-points): 9 s on 4 vCPUs (Intel Xeon).", "Together these used 65 vCPU-minutes."]}}